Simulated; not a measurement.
{"material": "amorphous SiO₂/largely crystalline HfO₂ with an oxide layer of 75% Lu and 25% Al", "family": "dipole layers between amorphous silica and largely crystalline hafnia", "design": {"dopant": "Al", "codopant": "Lu", "share": 75}, "added_cations_1e14_per_cm2": {"Al": 1.81, "Lu": 5.44}, "method": "Learned potentials made this structure. NEP89 quenched the two films, and PET-MAD relaxed them, and then, with every mass set to 25 u, melted the middle of the stack at 5000 K, held it at 3200 K for 4.5 ps, cooled it to 1400 K in 9 ps and then to 100 K, and relaxed it. r²SCAN at 500 eV (PAW, Γ point, dipole correction) then relaxed it for up to 12 steps, towards 0.12 eV/Å. Atoms tagged 0 stayed where the potentials put them, and those tagged 2 moved as one body. The undoped stacks' and crystalline oxides' values were calculated beforehand in the DFT code, with the same PAW files. A threshold shift is the vacuum step of a blank, which is the same stack with a layer of HfO₂, less this stack's.", "check_against_measurements": "This method missed its check: for six elements, differences between mean shifts were 0.32 V off, where 0.25 was allowed and predicting no change gives 0.44. That supports a large change's direction, and not its size. The other quantities are unchecked. Measured with Al alone, in other stacks: +40 mV for each 10¹⁴/cm² (Suarez-Segovia et al., IEEE Electron Device Letters), and +0.12 V for 0.56 nm of its oxide (Zheng et al., IEEE Transactions on Electron Devices, 2022). No measured shift was compared for Lu.", "limits": "There is no silicon channel, gate metal or fixed charge, and the layer was put at the interface by hand. The potentials have no explicit long-range electrostatics. PET-MAD's energies favour large dipoles more than r²SCAN's do, so it probably exaggerates differences between layers. The slab's free faces can set its gap. The melt's height is fixed by an assumed volume for each oxide, which the added thickness mostly repeats.", "note": "This is one small glass. Its step scatters from glass to glass by 0.6 to 1.2 V, depending on the layer, so only the mean of many is a prediction. A state's shares are as the DFT code divides it among the atoms, and another division would give other shares.", "zero_of_the_shifts": "The blank only adds HfO₂ to HfO₂, which should shift nothing, yet its vacuum step lies 0.26 ± 0.05 V from that of the stack with no layer, for an unknown cause. So the zero of these shifts is unsure by about that much, and those from the blank were mostly more negative than the measured ones. This layer's mean shift is negative from the blank and positive from the stack with no layer, so the calculation doesn't show which way it moves a threshold.", "threshold_shift_of_all_cells_V": {"mean": -0.116, "standard_error": 0.075, "cells": 128, "mean_from_the_stack_with_no_layer": 0.149}, "r2SCAN": {"vacuum_step_hafnia_less_silica_eV": -3.373, "slab_gap_eV": 2.357, "highest_filled_state_shares": {"O": 0.89, "Si": 0.03, "Hf": 0.0, "Lu": 0.08, "Al": 0.0}, "lowest_empty_state_shares": {"O": 0.44, "Si": 0.0, "Hf": 0.56, "Lu": 0.0, "Al": 0.0}, "threshold_shift_V": 1.699, "largest_force_left_eV_per_angstrom": 0.093, "dopants": {"Al": {"effective_coordination_number": 4.88, "oxygen_bond_angstrom": 1.826, "share_of_its_oxygens_on_Si": 0.0, "share_of_its_oxygens_on_Hf": 1.0}, "Lu": {"effective_coordination_number": 4.6, "oxygen_bond_angstrom": 2.168, "share_of_its_oxygens_on_Si": 0.62, "share_of_its_oxygens_on_Hf": 0.54}}, "Si_O_Si_bridges": 41, "oxygens_on_one_Si": 14, "O_O_bonds": 0}, "structure_from_the_learned_potentials": {"cell_angstrom": [10.5, 10.5, 29.0], "elements": "O O O Si O O O Si Si Si O O O O Si O O O O O O O O O O Si Si O O O Si Si O Si O O Si O O O Si Si Si O Si O O Si O O O O O O O O Si O Si O O Si Si O Si O Si Si O Si O O O Hf O O Hf O O Hf O O O Hf O O Hf Hf Hf O O Hf Hf O O O Hf Hf O O O O O O O Hf O Hf Hf Hf O O O O O O O Hf O O Hf O O Hf O Hf O O O Hf Hf O Hf O O O O O O O O Hf Hf O O O Lu O Al Lu O O O O O O O O O Lu Lu Al Lu Lu", "tags": "10011101101011011000001010011010111000100000101001110010001011000011011122122111111212222111221121222212211112121222111122112111111121211222212111111111111111111111", "positions_angstrom": [[8.092, 7.774, 11.686], [8.244, 7.063, 5.135], [1.873, 1.411, 6.954], [2.668, 4.167, 12.022], [3.212, 5.667, 12.427], [2.482, 6.32, 10.098], [1.326, 9.439, 7.223], [7.756, 5.846, 14.856], [9.507, 2.522, 9.522], [7.905, 9.722, 8.43], [9.099, 10.236, 11.669], [9.821, 8.393, 6.413], [1.67, 8.061, 17.968], [10.472, 1.806, 10.596], [4.308, 3.884, 6.343], [1.317, 10.299, 11.746], [5.657, 3.292, 10.026], [9.495, 9.501, 8.76], [7.973, 9.884, 5.22], [5.726, 4.216, 5.62], [7.394, 2.097, 5.487], [3.8, 10.243, 7.448], [1.148, 4.148, 12.518], [7.485, 3.846, 7.537], [7.439, 5.801, 9.356], [7.238, 3.66, 5.924], [0.405, 1.994, 6.704], [10.432, 1.402, 13.166], [7.488, 3.816, 11.834], [1.698, 5.361, 7.69], [5.378, 0.331, 12.576], [2.68, 9.256, 8.071], [3.134, 3.763, 10.5], [2.734, 9.734, 11.226], [7.988, 1.995, 9.946], [7.784, 0.582, 7.55], [1.443, 4.853, 6.16], [3.001, 4.612, 5.649], [5.109, 3.294, 15.038], [8.394, 4.509, 5.145], [8.338, 4.94, 8.394], [3.43, 1.327, 7.344], [1.965, 6.646, 8.629], [0.536, 7.417, 8.686], [7.782, 9.298, 11.386], [4.382, 4.26, 7.947], [9.393, 4.126, 9.392], [0.031, 8.687, 7.816], [7.431, 8.528, 7.392], [2.555, 9.682, 9.622], [4.02, 0.133, 11.696], [1.204, 4.185, 18.511], [0.649, 3.451, 6.067], [0.347, 5.81, 5.356], [7.205, 9.651, 9.865], [4.195, 2.248, 6.256], [9.213, 5.822, 5.671], [9.158, 5.789, 7.298], [3.516, 3.339, 14.653], [9.852, 1.128, 5.823], [5.059, 0.504, 14.145], [10.436, 0.666, 11.756], [8.248, 0.815, 5.996], [3.086, 7.684, 8.011], [8.273, 8.459, 5.976], [10.147, 2.132, 8.099], [3.519, 6.797, 11.284], [4.207, 3.371, 9.33], [3.798, 1.894, 8.816], [6.862, 2.676, 10.884], [2.985, 8.245, 11.808], [6.508, 9.717, 12.333], [9.118, 1.027, 21.589], [5.194, 9.864, 22.29], [7.406, 9.963, 19.078], [3.92, 2.721, 23.488], [5.393, 6.184, 21.977], [0.288, 3.262, 15.907], [2.263, 9.719, 19.778], [3.061, 4.433, 19.461], [7.497, 4.452, 15.822], [9.743, 6.089, 19.871], [4.945, 9.56, 20.145], [2.814, 7.746, 23.234], [9.41, 8.002, 21.232], [1.026, 4.397, 21.794], [5.287, 2.651, 21.947], [7.748, 0.984, 23.125], [0.356, 6.393, 21.777], [4.434, 8.044, 18.007], [6.535, 4.934, 18.512], [5.597, 3.977, 16.904], [2.574, 4.4, 23.097], [3.375, 9.701, 23.682], [8.956, 3.868, 21.323], [7.279, 6.826, 20.852], [10.455, 2.595, 22.054], [3.598, 0.698, 19.427], [5.993, 8.132, 22.779], [6.842, 5.972, 23.475], [3.78, 4.304, 21.452], [6.308, 4.37, 21.57], [3.814, 3.527, 17.746], [8.708, 9.505, 23.088], [1.119, 8.342, 22.324], [0.608, 6.135, 18.234], [5.2, 2.241, 19.818], [0.766, 9.866, 17.938], [1.738, 2.555, 17.378], [7.969, 7.606, 22.649], [6.783, 2.325, 17.235], [9.116, 2.654, 23.607], [0.993, 6.393, 16.08], [1.443, 2.73, 23.659], [1.544, 6.155, 23.538], [1.098, 0.738, 22.119], [2.787, 5.998, 18.109], [8.512, 8.136, 19.341], [6.807, 7.697, 18.38], [4.61, 6.126, 19.827], [10.205, 9.834, 21.526], [3.847, 7.774, 21.576], [9.998, 9.726, 19.523], [8.254, 4.726, 19.57], [6.131, 0.041, 23.865], [3.12, 6.819, 16.285], [2.461, 0.55, 17.561], [10.478, 1.453, 17.514], [6.828, 5.416, 13.627], [3.12, 7.821, 19.556], [8.832, 3.071, 16.94], [2.772, 2.105, 15.499], [7.88, 4.298, 22.972], [9.639, 7.694, 17.789], [6.411, 0.923, 21.561], [1.758, 6.384, 20.214], [2.853, 4.763, 15.157], [6.641, 2.736, 23.455], [9.272, 6.03, 22.985], [3.797, 0.925, 21.611], [3.999, 6.012, 23.496], [6.814, 1.404, 19.016], [2.673, 1.12, 23.258], [8.369, 2.724, 19.053], [8.453, 2.091, 15.159], [5.136, 0.237, 17.862], [6.965, 6.066, 11.342], [2.422, 2.343, 19.531], [5.543, 6.486, 18.294], [3.996, 0.055, 15.866], [3.473, 3.142, 13.055], [6.191, 1.74, 12.111], [7.683, 7.263, 15.587], [0.044, 9.679, 16.013], [9.288, 4.855, 17.79], [9.37, 5.806, 14.455], [4.997, 5.923, 16.649], [5.057, 6.753, 10.951], [3.306, 8.609, 15.562], [10.307, 1.149, 15.112], [0.704, 4.779, 14.452], [5.774, 9.182, 18.595], [9.722, 7.703, 15.675], [6.984, 3.175, 13.852]]}, "structure_after_r2SCAN": {"cell_angstrom": [10.5, 10.5, 29.0], "elements": "O O O Si O O O Si Si Si O O O O Si O O O O O O O O O O Si Si O O O Si Si O Si O O Si O O O Si Si Si O Si O O Si O O O O O O O O Si O Si O O Si Si O Si O Si Si O Si O O O Hf O O Hf O O Hf O O O Hf O O Hf Hf Hf O O Hf Hf O O O Hf Hf O O O O O O O Hf O Hf Hf Hf O O O O O O O Hf O O Hf O O Hf O Hf O O O Hf Hf O Hf O O O O O O O O Hf Hf O O O Lu O Al Lu O O O O O O O O O Lu Lu Al Lu Lu", "tags": "10011101101011011000001010011010111000100000101001110010001011000011011122122111111212222111221121222212211112121222111122112111111121211222212111111111111111111111", "positions_angstrom": [[8.068, 7.894, 11.708], [8.244, 7.063, 5.135], [1.873, 1.411, 6.954], [2.615, 4.355, 11.868], [3.471, 5.698, 12.293], [2.479, 6.367, 10.115], [1.326, 9.439, 7.223], [7.501, 6.191, 14.686], [9.498, 2.55, 9.501], [7.905, 9.722, 8.43], [9.112, 10.32, 11.717], [9.821, 8.393, 6.413], [1.161, 8.531, 18.077], [10.491, 1.839, 10.555], [4.308, 3.884, 6.343], [1.324, 10.343, 11.767], [5.613, 3.369, 10.039], [9.495, 9.501, 8.76], [7.973, 9.884, 5.22], [5.726, 4.216, 5.62], [7.394, 2.097, 5.487], [3.8, 10.243, 7.448], [1.095, 4.59, 12.325], [7.485, 3.846, 7.537], [7.429, 5.828, 9.32], [7.238, 3.66, 5.924], [0.405, 1.994, 6.704], [10.498, 1.555, 13.096], [7.446, 3.958, 11.805], [1.698, 5.361, 7.69], [5.35, 0.464, 12.57], [2.68, 9.256, 8.071], [3.053, 3.815, 10.396], [2.733, 9.771, 11.223], [7.978, 2.062, 9.987], [7.784, 0.582, 7.55], [1.443, 4.853, 6.16], [3.001, 4.612, 5.649], [4.867, 3.631, 14.943], [8.394, 4.509, 5.145], [8.338, 4.94, 8.394], [3.43, 1.327, 7.344], [1.965, 6.646, 8.629], [0.536, 7.417, 8.686], [7.77, 9.419, 11.399], [4.382, 4.26, 7.947], [9.4, 4.153, 9.393], [0.031, 8.687, 7.816], [7.431, 8.528, 7.392], [2.549, 9.684, 9.629], [4.024, 0.179, 11.667], [0.976, 4.683, 18.297], [0.649, 3.451, 6.067], [0.347, 5.81, 5.356], [7.206, 9.73, 9.878], [4.195, 2.248, 6.256], [9.213, 5.822, 5.671], [9.158, 5.789, 7.298], [3.294, 3.604, 14.508], [9.852, 1.128, 5.823], [4.948, 0.679, 14.121], [10.464, 0.733, 11.728], [8.248, 0.815, 5.996], [3.086, 7.684, 8.011], [8.273, 8.459, 5.976], [10.147, 2.132, 8.099], [3.572, 6.923, 11.21], [4.179, 3.38, 9.304], [3.798, 1.894, 8.816], [6.842, 2.787, 10.875], [2.939, 8.288, 11.858], [6.537, 9.892, 12.383], [8.829, 1.507, 21.425], [4.905, 10.344, 22.126], [7.163, 10.412, 18.949], [3.631, 3.201, 23.324], [5.104, 6.664, 21.813], [0.093, 3.686, 15.74], [2.021, 10.235, 19.65], [2.774, 4.975, 19.309], [7.259, 4.834, 15.703], [9.47, 6.586, 19.689], [4.718, 10.091, 20.029], [2.525, 8.227, 23.07], [9.13, 8.475, 21.079], [0.737, 4.877, 21.63], [4.998, 3.131, 21.783], [7.458, 1.464, 22.962], [0.067, 6.874, 21.613], [4.172, 8.569, 17.92], [6.277, 5.406, 18.374], [5.383, 4.394, 16.777], [2.284, 4.88, 22.933], [3.086, 10.182, 23.518], [8.678, 4.361, 21.17], [6.986, 7.307, 20.71], [10.166, 3.075, 21.89], [3.361, 1.199, 19.282], [5.704, 8.613, 22.615], [6.553, 6.452, 23.311], [3.491, 4.784, 21.288], [6.019, 4.85, 21.406], [3.554, 4.028, 17.58], [8.419, 9.986, 22.924], [0.83, 8.822, 22.16], [0.314, 6.605, 18.01], [4.958, 2.729, 19.656], [0.522, 10.412, 17.852], [1.555, 3.051, 17.226], [7.68, 8.086, 22.485], [6.576, 2.744, 17.097], [8.827, 3.134, 23.443], [0.742, 6.831, 15.856], [1.154, 3.21, 23.496], [1.255, 6.636, 23.374], [0.809, 1.218, 21.955], [2.507, 6.561, 17.855], [8.265, 8.565, 19.149], [6.53, 8.165, 18.24], [4.308, 6.574, 19.628], [9.916, 10.314, 21.362], [3.558, 8.254, 21.412], [9.699, 10.195, 19.371], [8.002, 5.175, 19.382], [5.842, 0.521, 23.701], [2.895, 7.035, 15.942], [2.24, 1.018, 17.444], [10.251, 1.947, 17.439], [6.579, 5.676, 13.485], [2.795, 8.297, 19.375], [8.628, 3.458, 16.814], [2.545, 2.42, 15.387], [7.591, 4.778, 22.809], [9.237, 8.023, 17.535], [6.122, 1.403, 21.397], [1.543, 6.758, 20.076], [2.61, 5.055, 14.951], [6.352, 3.217, 23.292], [8.983, 6.51, 22.821], [3.508, 1.405, 21.448], [3.71, 6.492, 23.332], [6.563, 1.838, 18.891], [2.384, 1.601, 23.094], [8.109, 3.167, 18.935], [8.293, 2.459, 15.029], [4.906, 0.705, 17.737], [6.899, 6.223, 11.251], [2.178, 2.853, 19.385], [5.261, 6.963, 18.118], [3.742, 0.324, 15.768], [3.229, 3.246, 12.949], [6.125, 1.891, 12.119], [7.397, 7.645, 15.34], [-0.193, 10.109, 15.964], [9.045, 5.246, 17.639], [9.111, 6.146, 14.31], [4.774, 6.34, 16.485], [5.071, 7.088, 10.769], [3.028, 8.882, 15.406], [10.181, 1.558, 15.016], [0.466, 5.166, 14.216], [5.525, 9.652, 18.493], [9.437, 8.145, 15.438], [6.772, 3.446, 13.774]]}, "run_times": ["melt and quench of 2 cells with the learned potential PET-MAD, 64 runs (164 atoms): 2,341 to 5,345 s each on 4 vCPUs (AMD EPYC, Intel Xeon).", "r²SCAN relaxation, 128 runs (164 atoms): 129 to 1,800 s each on 16 vCPUs (AMD EPYC, Intel Xeon).", "HSE06 single point, 4 runs (164 atoms): 453 to 1,175 s each on 16 vCPUs (AMD EPYC, Intel Xeon)."]}